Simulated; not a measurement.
{"formula": "CaY3Zr2N6", "space_group": "C2/m", "property": "electric field gradients and quadrupole couplings", "method": {"name": "r²SCAN", "program": "dft", "known_error": "In our tests on 74 crystals, 83 quadrupole couplings of various elements lay typically 10% from the measured ones, and within 25% four times in five, though small ones can be far off."}, "notes": ["The gradients are for atoms at rest. Vzz is the tensor's principal value of largest size. A coupling is the size of eQVzz/h, for the isotope's tabulated quadrupole moment Q (Stone, IAEA, INDC(NDS)-0833, 2021). A site's number counts its element's sites in the structure's order."], "caution": "Some of these results are doubtful; see the notes after them.", "values": {"sites": {"Ca": {"Vzz_1e21_V_per_m2": -1.48, "asymmetry": 0.85, "isotope": "43Ca", "quadrupole_coupling_size_MHz": 1.46, "highest_NQR_line_MHz": 0.289}, "Y1": {"Vzz_1e21_V_per_m2": 8.47, "asymmetry": 0.03}, "Y2": {"Vzz_1e21_V_per_m2": -3.0, "asymmetry": 0.85}, "Zr": {"Vzz_1e21_V_per_m2": -3.89, "asymmetry": 0.37, "isotope": "91Zr", "quadrupole_coupling_size_MHz": 16.6, "highest_NQR_line_MHz": 4.85}, "N1": {"Vzz_1e21_V_per_m2": -1.14, "asymmetry": 0.14, "Vzz_axis": "along a (towards a neighbouring Y)", "isotope": "14N", "quadrupole_coupling_size_MHz": 0.563, "highest_NQR_line_MHz": 0.442}, "N2": {"Vzz_1e21_V_per_m2": -0.55, "asymmetry": 0.21, "Vzz_axis": "at 73° to its shortest bond (to Zr)", "isotope": "14N", "quadrupole_coupling_size_MHz": 0.272, "highest_NQR_line_MHz": 0.218}, "N3": {"Vzz_1e21_V_per_m2": 0.63, "asymmetry": 0.2, "Vzz_axis": "at 21° to its shortest bond (to Zr)", "isotope": "14N", "quadrupole_coupling_size_MHz": 0.313, "highest_NQR_line_MHz": 0.25}}}, "structure": {"cell": {"a": 14.674, "b": 3.371, "c": 6.782, "beta": 103.09}, "sites": [["Ca", "2a", 0, 0, 0], ["Y", "2c", 0, 0, 0.5], ["Y", "4i", 0.3348, 0, 0.1656], ["Zr", "4i", 0.3355, 0, 0.6679], ["N", "4i", 0.1708, 0, 0.1017], ["N", "4i", 0.171, 0, 0.5738], ["N", "4i", 0.4894, 0, 0.7359]], "relaxed_in": "r²SCAN", "starting_structure": "a calculated one from the Alexandria database"}, "ground_state": {"method": "r²SCAN", "program": "dft", "energy_above_hull_meV_per_atom": 34, "magnetic_order": "none"}, "notes_on_the_results": {"notes": ["By Löwdin's projections, N1's p orbital along the axis of Vzz holds 1.45 electrons, and the two across it 1.41 each on average; N2's p orbital along the axis of Vzz holds 1.44 electrons, and the two across it 1.42 each on average; N3's p orbital along the axis of Vzz holds 1.41 electrons, and the two across it 1.43 each on average. These counts move charge from anions to cations, so they compare only between sites with like neighbours, and to about 0.03 electron. In our tests an imbalance of under 0.2 electron followed the gradient poorly.", "At Ca, Y1, Y2 and Zr, a coarser mesh of k-points may change the gradient by up to a quarter, or by 0.04 × 10²¹ V/m² where it is small.", "Where the asymmetry is near 1, Vzz's sign and axis say little."]}, "run_times": {"this_property": ["r²SCAN single point with electric field gradients, 2 runs (12 atoms): 10 s (640 k-points) and 15 s (1,200 k-points) on 16 vCPUs (AMD EPYC).", "r²SCAN single point (12 atoms, 640 k-points): 14 s on 16 vCPUs (AMD EPYC).", "Together these used 10 vCPU-minutes."]}}